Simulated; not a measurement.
{"formula": "PrPtAl", "space_group": "Pnma", "property": "orbital make-up of the electronic states", "method": {"name": "r²SCAN, with Löwdin's projections of the states", "program": "our DFT code", "known_error": "In our tests on 61 crystals, our DFT code and VASP agreed within 0.05 eV on a centre and 1 point on a share nine times in ten, but another choice of orbitals often changes a share by 10 to 60% of itself, and typically moves a centre by 0.1 eV, or by 0.3 for an early metal's d and 0.7 for a metal's p."}, "notes": ["Our DFT code projects the states on free atoms' orbitals, made orthogonal by Löwdin's method, and our own script averages over energy, so counts and shares are approximate.", "A shell's centre is the mean energy of the middle 80% of its filled states, over all its element's atoms, and its marks are the means around their 10% and 90% points. Its count includes its share of the bonds, so a formally empty shell has one too.", "Energies are from the Fermi level, and states are counted down to −12 eV, or −17 for Pr 5d and Al 3p. A shell may have gaps between its marks, so its centre is a mean and needn't be a level. Weight in a distant band can pull a mark far out, and the centre too.", "Densities of states are of both spins, and are converged to about 5%, except beside narrow peaks and in dips. Those at the Fermi level are averaged over about 0.1 eV, so beside a steep edge they take in its tail.", "The rest of the states lies in shells that aren't named, such as most elements' outer s, or in no orbital, as between the atoms. Most metals' empty p shells aren't projected on, so their neighbours' counts and shares take in part of that weight.", "The d shell of Pr is wide enough to take in part of the neighbours' states, so its weight in the filled states and at the Fermi level can be too high.", "These states are calculated without spin–orbit coupling, which would split Pt 5d.", "The remaining notes are on the crystal's structure and ground state.", "Pr is calculated as trivalent, with its 4f electrons held in the core, so their moment and levels are left out. Its PAW file is pslibrary's, regenerated with an added f projector that was set by agreement with VASP.", "The ground state's values with spin–orbit coupling are our DFT code's without it, plus the changes that VASP finds in r²SCAN, since our DFT code can't add it with our PAW files that hold 4f electrons in the core."], "caution": "The crystal's structure or ground state is in some doubt; see the notes after the results.", "values": {"filled_shells": {"Pr 5d": {"electrons_per_atom": 2.2, "centre_eV": -2.67, "lower_mark_eV": -5.7, "upper_mark_eV": -0.4}, "Pt 5d": {"electrons_per_atom": 9.0, "centre_eV": -3.78, "lower_mark_eV": -4.8, "upper_mark_eV": -2.7}, "Al 3p": {"electrons_per_atom": 2.1, "centre_eV": -2.88, "lower_mark_eV": -5.8, "upper_mark_eV": -0.5}}, "states_at_the_fermi_level_per_eV_per_atom": 0.6, "mean_states_per_eV_per_atom_in_ranges_from_the_fermi_level": {"−1.5 to 0 eV": 0.5, "−0.3 to 0 eV": 0.37, "0 to 0.3 eV": 0.62, "0 to 1.5 eV": 0.63}, "shares_at_the_fermi_level_percent": {"Pr 5d": 47, "Al 3p": 28, "Pt 5d": 10, "the rest": 15}, "states_at_the_fermi_level_per_eV_per_atom_of_its_element": {"Pr 5d": 0.85, "Pt 5d": 0.17, "Al 3p": 0.49}}, "structure": {"cell": {"a": 7.227, "b": 4.519, "c": 7.821}, "sites": [["Pr", "4c", 0.031, 0.25, 0.1803], ["Pt", "4c", 0.2864, 0.25, 0.8873], ["Al", "4c", 0.1428, 0.25, 0.5669]], "relaxed_in": "r²SCAN", "starting_structure": "a calculated one from the Materials Project"}, "ground_state": {"method": "r²SCAN", "program": "our DFT code", "energy_above_hull_meV_per_atom": 0, "magnetic_order_without_4f_moments": "none"}, "notes_on_the_results": {"notes": ["Within 1.5 eV of the Fermi level the density of states, per eV and atom and averaged over about 0.1 eV, is highest (0.97) at +1.40 eV. Within 1.5 eV of the Fermi level it is lowest (0.24) at the lower end of that range.", "The remaining notes are on the crystal's structure and ground state.", "Learned potentials relaxed some other structures of this formula and put them higher, and DFT didn't calculate them, so one may still be lower."]}, "run_times": {"this_property": ["Our DFT code, r²SCAN single point with density of states (12 atoms, 200 k-points, 1,215-point k-mesh for the density of states): 32 s on 16 vCPUs (AMD EPYC)."]}}